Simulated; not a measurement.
{"formula": "HgCo(SCN)4", "space_group": "I-4", "property": "piezoelectric response", "method": {"name": "r²SCAN, from the Berry phases and stresses of strained cells, the Born charges and the vibrations at Γ, at 0 K, with those charges from Berry phases, and with the electronic permittivity in HSE06, in its magnetic order", "program": "dft", "known_error": "In our tests of r²SCAN on three crystals like wurtzite, d₃₃ was 2 to 20% from the measured one, and a soft crystal's coefficients, or those whose electrons' and atoms' parts largely cancel, can be much further off; none of those tests was on a magnet."}, "notes": ["Perturbation theory here doesn't take r²SCAN with spin, so the electronic permittivity, on which k² and g rest in part, is HSE06's. In our tests HSE06's electronic permittivity was 5% below the measured one in MnO, and 7 to 25% below PBEsol+U's in four oxides.", "The coefficients are the independent ones of one domain, in Voigt's notation, with x along a and y in the plane of a and b. e is for a held strain, and d for a free crystal. Both change sign in the inverted crystal.", "The values leave out spin–orbit coupling.", "The remaining notes are on the crystal's structure and ground state.", "r²SCAN can choose the wrong magnetic order, or give one to a crystal that really has none."], "caution": "Some of these results are doubtful; see the notes after them.", "values": {"largest_longitudinal_e_C_per_m2": 0.03, "largest_longitudinal_d_pC_per_N": null, "largest_shear_d_pC_per_N": null, "size_of_hydrostatic_d_pC_per_N": 0.0, "largest_longitudinal_g_mV_m_per_N": null, "largest_thickness_coupling_k2_percent": 0.0, "largest_shear_thickness_coupling_k2_percent": 1.4, "largest_clamped_film_e31f_C_per_m2": 0.09, "largest_harvesting_figure_GPa": 0.18, "e_C_per_m2": {"e14": 0.01, "e15": 0.06, "e31": -0.05, "e36": -0.05}, "d_pC_per_N": null, "elastic_constants_GPa": {"C11": 27.9, "C12": 6.4, "C13": 7.0, "C33": 6.3, "C44": 4.6, "C66": 2.4, "C16": -0.7}}, "structure": {"cell": {"a": 11.1, "c": 4.589}, "sites": [["Hg", "2a", 0, 0, 0], ["Co", "2c", 0, 0.5, 0.25], ["C", "8g", 0.0742, 0.2777, 0.8883], ["N", "8g", 0.0451, 0.3632, 0.0183], ["S", "8g", 0.1179, 0.16, 0.7018]], "relaxed_in": "r²SCAN", "starting_structure": "a calculated one from the Materials Project"}, "ground_state": {"method": "r²SCAN", "program": "dft", "energy_above_hull_meV_per_atom": 293, "magnetic_order": "ferromagnetic", "kind_of_order_is_decided_in_this_method": false}, "notes_on_the_results": {"notes": ["Strain coefficients, for a free crystal, as calculated but too unsure to count: d₁₄ = 2.6, d₁₅ = 12.5, d₃₁ = −3.3 and d₃₆ = −23.7 pC/N.", "The longitudinal e is largest in size along (x, y, z) = (0.18, 0.80, 0.58), at −0.03 C/m². Of that, +0.14 comes from the electrons with the atoms held, and −0.17 from the atoms' shifts, to which the vibration at 310 cm⁻¹ (57% Co and 33% S, by kinetic energy) gives −0.13.", "A plate's most nearly longitudinal thickness vibration has a coupling k² of under 0.1%, however the plate is cut. A shear thickness vibration's k² is up to 1.4%, with the normal along (x, y, z) = (−0.10, 0.99, 0.00). Its motion is along (x, y, z) = (0.00, 0.00, 1.00), with an e of 0.06 C/m² in size and a stiffness at zero field of 4.6 GPa. The static permittivity along that normal is 5.7.", "In a film that its substrate holds in the plane, the transverse coefficient e₃₁,f, which is the charge on its faces for a stretch in the plane, is up to 0.09 C/m² in size, with the film's normal along (x, y, z) = (0.39, 0.55, 0.74). With that normal, e₃₁,f is +0.09 C/m² for a stretch along (x, y, z) = (−0.39, 0.83, −0.41), against −0.04 for one across that. Of the +0.09, −0.09 comes from the electrons with the atoms held, and +0.18 from the atoms' shifts, to which the vibration at 310 cm⁻¹ (57% Co and 33% S, by kinetic energy) gives +0.10. The harvesting figure e₃₁,f²/ε is up to 0.18 GPa, with the normal along (x, y, z) = (0.33, 0.53, 0.78), where the film's relative permittivity is 5.1.", "The strain coefficients d are too unsure to count one by one, since together they would change by more than a quarter with C₁₁, C₂₂, … C₆₆ each 1 GPa stiffer and the vibrations stiffer by their likely error. Most of that change comes from the elastic constants. So stiffened, the largest longitudinal d would be 3.5 pC/N, a plate's largest voltage coefficient g would be 73.6 mV m/N and the largest shear coefficient would be 13.3 pC/N. The crystal isn't polar, so an equal pressure on all sides gives no polarisation.", "No total e here reaches 0.1 C/m², and two programs' values can differ by 0.02 C/m², so e and the figures that follow from it are rough.", "Those oversensitive figures came out as follows: the largest longitudinal d 5.0 pC/N, a plate's largest g 103.2 mV m/N and the largest shear coefficient 24.6 pC/N.", "For comparison, the crystal was relaxed again and calculated wholly in PBEsol, with a U of 3.32 eV on Co. Its volume there is 3.1% larger. Its gap on the k-mesh is then 2.20 eV. That gives a largest longitudinal e of 0.01 C/m² and d of 7.5 pC/N, though a small error in the forces would change that d by more than a quarter. That relaxation, and any run in PBEsol with phonons or Berry phases, count in this record's times, but not in its values.", "The remaining notes are on the crystal's structure and ground state.", "The magnetic order is undecided, since the lowest states are too close to rank with confidence.", "The gap depends on the order: in r²SCAN and on the same k-points, another state, with opposed spins and no net moment, has a gap that is 0.13 eV wider.", "Without a U, the gap in r²SCAN of a compound with moments on an open d shell can be several times too narrow."]}, "run_times": {"this_property": ["r²SCAN finite-difference Γ-point phonons with their ground state (14 atoms, 48 k-points, spin-polarised): 3.6 min on 16 vCPUs (Intel Xeon).", "r²SCAN single point with Berry-phase polarisation, 28 runs (14 atoms, 7×7×7 k-mesh, spin-polarised): 16 s to 3.0 min each on 16 vCPUs, summing to 23 min.", "HSE06 single point (14 atoms, 24 k-points, spin-polarised): 19 s on 16 vCPUs (AMD EPYC).", "HSE06 DFPT permittivity and Born charges with their ground state (14 atoms, 24 k-points, further k-points of its own for the field's response, spin-polarised): 4.0 min on 32 vCPUs (Intel Xeon).", "PBEsol+U single point, 5 runs (14 atoms, spin-polarised): from 10 s (45 k-points) to 55 s (160 k-points) on 4 vCPUs (Intel Xeon), summing to 1.8 min.", "PBEsol+U search for the lowest filling of the orbitals, 2 runs (14 atoms, spin-polarised, light settings): 14 s (3×3×3 k-mesh) and 23 s (24 k-points) on 4 vCPUs (Intel Xeon).", "PBEsol+U relaxation (14 atoms, 45 k-points, spin-polarised, 8 steps): 46 s on 4 vCPUs (Intel Xeon).", "PBEsol+U single point with band energies, 3 runs (14 atoms, 160 k-points, spin-polarised): from 17 s (bands at 30 k-points) to 20 s (bands at 45 k-points) on 16 vCPUs (Intel Xeon), summing to 55 s.", "PBEsol+U DFPT Γ-point phonons, permittivity and Born charges with their ground state (14 atoms, 48 k-points, further k-points of its own for the field's response, spin-polarised): 59 s on 16 vCPUs (Intel Xeon).", "PBEsol+U single point with Berry-phase polarisation, 5 runs (14 atoms, 6×6×6 k-mesh, spin-polarised): 16 to 52 s each on 16 vCPUs, summing to 2.3 min.", "Together these used 11 vCPU-hours."]}}